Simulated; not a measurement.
{"formula": "Rb2KCrOF5", "space_group": "Fmm2", "property": "refractive index and optical absorption", "method": {"name": "r²SCAN+U by independent particles, moved to HSE06's gap, without excitons, local fields, phonons or spin–orbit coupling", "program": "dft", "known_error": "We have no test on magnets, and in our tests on 54 other crystals with direct gaps over 1.2 eV, it missed the refractive index measured below the gap by 3% on average."}, "notes": ["The onsets share the error of HSE06's gap. In our tests on 44 magnetic insulators of 3d metals, HSE06 missed the measured gap, mostly an edge of absorption, by 0.7 eV on average, and was usually too wide.", "Coordinates of k are in the reciprocal axes of the conventional cell.", "The remaining notes are on the crystal's structure and ground state.", "In our tests on five chlorides and bromides, the gap in r²SCAN with a U was up to 1.5 eV too narrow. We have tested no fluoride, whose gap may be several eV too narrow.", "r²SCAN+U can choose the wrong magnetic order, or give one to a crystal that really has none.", "With a U, an order of the d orbitals can distort a crystal far more than it really does."], "caution": "Some of these results are doubtful; see the notes after them.", "values": {"refractive_index_at_long_wavelengths": 1.54, "electronic_permittivity": 2.38, "refractive_index_at_589_nm": 1.56, "refractive_index_at_589_nm_by_polarisation": {"along a": 1.51, "along b": 1.5, "along c": 1.67}, "birefringence_at_long_wavelengths": 0.152, "birefringence_at_589_nm": 0.168, "abbe_number": null, "onset_of_direct_absorption_at_1_per_μm_eV": 2.71, "onset_above_band_gap_eV": 0.15, "onset_of_direct_absorption_at_10_per_μm_eV": 4.92, "direct_absorption_at_589_nm_per_μm": 0, "efficiency_of_an_ideal_solar_cell_0.5_μm_thick_by_direct_absorption_percent": 2.2}, "structure": {"cell": {"a": 8.725, "b": 8.843, "c": 8.767}, "sites": [["Rb", "8b", 0.25, 0.25, 0], ["K", "4a", 0, 0, 0.2474], ["Cr", "4a", 0, 0, 0.7601], ["O", "4a", 0, 0, 0.9513], ["F", "4a", 0, 0, 0.5328], ["F", "8c", 0, 0.2163, 0.7479], ["F", "8d", 0.2141, 0, 0.7358]], "relaxed_in": "r²SCAN+U (U = 1 eV on Cr)", "starting_structure": "a calculated one from the Alexandria database"}, "ground_state": {"method": "r²SCAN+U", "program": "dft", "energy_above_hull_meV_per_atom": 74, "magnetic_order": "ferromagnetic", "kind_of_order_is_decided_in_this_method": false}, "notes_on_the_results": {"notes": ["Every transition is moved up by 1.79 eV, which makes the least direct gap 2.68 eV, as in HSE06. The band gap in HSE06 is 2.56 eV, and without phonons nothing is absorbed between the two.", "The transition across r²SCAN+U's least direct gap, at the zone-boundary point k = (0, 1, 0), is forbidden or nearly so: its Kane energy 2|p|²/m is under 0.01 eV. No transition at that point up to 3.0 eV higher has a mean Kane energy of 1 eV.", "Some polarisation reaches 1 per μm at 2.70 eV, and each has done so by 4.87 eV. But they don't all reach it at once until 7.24 eV. By axis, it is first reached at 2.71 eV along a, 2.70 eV along b and 4.86 eV along c.", "Up to 10 eV, the mean ε₂, smoothed by 0.1 eV, has 6 peaks, of which the lowest in energy and the most prominent are 1.9 at 5.0 eV, 1.3 at 7.4 eV, 2.3 at 8.6 eV and 3.5 at 9.6 eV.", "The mean index rises by 0.0238 from 656 to 486 nm, for an Abbe number of 23.7, which doesn't count, since the crystal absorbs at or near those wavelengths.", "Sunlight (AM1.5G) offers 5.5 mA/cm² above the band gap of 2.56 eV, of which a film 500 nm thick on a mirror, with no reflection at its front, absorbs 1.1 by direct transitions. With only the radiative loss of a perfect absorber with that gap, a film's efficiency would be 2.2%. That is as uncertain as the absorption near the edge.", "The shift exceeds the gap that it corrects, so the strength of the absorption near the edge is uncertain. Where that absorption is strong, the index is uncertain too, even at long wavelengths. In a magnet one shift for all transitions is crude, and those within an ion's own shell, which colour many such crystals, are missing.", "The remaining notes are on the crystal's structure and ground state.", "The crystal's relaxation began in space group I4mm with 10 atoms in the primitive cell, and didn't keep that symmetry.", "The magnetic order is undecided, since the lowest states are too close to rank with confidence.", "The gap depends on the order: in r²SCAN+U and on the same k-points, another state, with opposed spins and no net moment, has a gap that is 0.07 eV wider."]}, "run_times": {"this_property": ["HSE06 single point (10 atoms, 4×4×4 k-mesh, spin-polarised): 40 s on 16 vCPUs (Intel Xeon).", "r²SCAN+U single point with independent-particle optics (10 atoms, 6×6×6 k-mesh, 82 bands, k·p interpolation between the k-points, spin-polarised): 1.7 min on 4 vCPUs (Intel Xeon).", "r²SCAN+U single point with independent-particle optics (10 atoms, 6×6×6 k-mesh, 1 k-point for the optics, 19 empty bands, spin-polarised): 74 s on 4 vCPUs (Intel Xeon).", "Together these used 23 vCPU-minutes."]}}